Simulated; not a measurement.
{"formula": "CuFeICl3", "space_group": "P1", "property": "effective masses", "method": {"name": "r²SCAN+U+rVV10 without spin–orbit coupling or phonons, as the bare bands' conductivity masses, averaged over each edge's carriers at 300 K", "program": "The DFT code and BoltzTraP2 26.3.1"}, "notes": ["A carrier's mass is the harmonic mean over directions.", "The distance to the next band is the least at one k-point, among the states within 0.1 eV of the edge.", "Spin–orbit coupling on its heavy atoms can change the masses markedly.", "The moments are held in their order, which a real crystal may have lost at 300 K. Another order, even of nearly the same energy, can halve or double a heavy mass.", "Values are capped at 50 mₑ. A heavier mass is only rough, and the interpolation's noise can make it far too light.", "These masses can depend strongly on the U, and with the same U two codes differed by a quarter in one of our tests. Real carriers in such a crystal may hop as small polarons, which are left out.", "The remaining notes are on the crystal's structure and ground state.", "r²SCAN binds monovalent Cu in halides too weakly against divalent Cu and the metal, by 0.3 to 0.5 eV for each Cu atom in our tests against measurement. So it makes the real CuCl, CuBr and CuI unstable, and halides with less Cu too stable.", "In our tests on five chlorides and bromides, the gap in r²SCAN with a U was up to 1.5 eV too narrow.", "r²SCAN+U+rVV10 can choose the wrong magnetic order, or give one to a crystal that really has none."], "caution": "Some of these results are doubtful; see the notes after them.", "values": {"electron_mass_mₑ": 10, "electron_masses_by_direction_mₑ": {"at 5° from [10−1]": 3.8, "at 17° from [101]": 47, "at 8° from the normal to the ac plane": "over 50"}, "electron_density_of_states_mass_mₑ": 11, "effective_density_of_conduction_states_at_300_K_per_cm3": 9.1e+20, "distance_to_the_next_conduction_band_of_its_spin_eV": 0.07, "hole_mass_mₑ": 6.7, "hole_masses_by_direction_mₑ": {"at 3° from [1−10]": 3.1, "at 15° from [11−1]": 12, "at 4° from c": 25}, "hole_density_of_states_mass_mₑ": 8.7, "effective_density_of_valence_states_at_300_K_per_cm3": 6.4e+20, "distance_to_the_next_valence_band_of_its_spin_eV": 0.01}, "structure": {"cell": {"a": 5.465, "b": 5.641, "c": 6.42, "alpha": 67.21, "beta": 65.33, "gamma": 90.81}, "sites": [["Cu", "1a", 0, 0, 0], ["Fe", "1a", 0.2652, 0.7787, 0.4825], ["I", "1a", 0.8539, 0.3895, 0.744], ["Cl", "1a", 0.1316, 0.1093, 0.2524], ["Cl", "1a", 0.3662, 0.8846, 0.7429], ["Cl", "1a", 0.6203, 0.661, 0.2371]], "relaxed_in": "r²SCAN+U+rVV10 (U = 2.5 eV on Fe)", "starting_structure": "a calculated one from the Open Quantum Materials Database"}, "ground_state": {"method": "r²SCAN+U+rVV10", "program": "dft", "energy_above_hull_meV_per_atom": 109, "magnetic_order": "antiferromagnetic"}, "notes_on_the_results": {"notes": ["Electrons: 3.77 mₑ at 5° from [10−1], 46.9 at 17° from [101] and 240 at 8° from the normal to the ac plane, with a harmonic mean of 10.3. Their density-of-states mass, with all bands and valleys, is 11.0 mₑ. At the edge's own wavevector, the next band of its spin lies 0.16 eV higher. Among the states within 0.1 eV of the edge, that vertical distance falls to about 0.07 eV.", "The gap of these bands, 1.05 eV, is well under HSE06's, 1.96, but HSE06 can overstate the gaps of such compounds, so either may be the nearer.", "The magnetic cell is twice as large as the crystal's primitive cell. That folds the bands, so the next band can be the same one, brought from another wavevector."], "on_the_method": {"known_error": "We have no test on magnets or on bands as narrow as its electrons' and holes', whose masses depend strongly on the functional and the U, and whose real carriers often hop as small polarons."}}, "run_times": {"this_property": ["r²SCAN+U+rVV10 single point with band energies, 6 runs (12 atoms, 144 k-points, spin-polarised): from 19 s (bands at 1 k-point) to 2.1 min (bands at 320 k-points) on 16 vCPUs, summing to 6.1 min.", "BoltzTraP2, band interpolation and Boltzmann transport (12 atoms, 24 bands, 386 irreducible k-points): 12 s on 4 vCPUs (AMD EPYC).", "Together these used 99 vCPU-minutes."]}}